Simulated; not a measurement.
{"formula": "SrZnNpO5", "space_group": "C2/c", "property": "magnetic ground state among collinear orders", "method": {"name": "r²SCAN", "program": "dft", "known_error": "On compounds of Ce, Yb and the actinides in our tests, it told rightly whether a magnet has a net moment or is an antiferromagnet in 29 of 41, and gave moments to 30 of 43 that have no magnetic order."}, "notes": ["The moments are spins alone, and a site's is that within a sphere whose radius is about 0.4 of its atom's shortest bond.", "A label such as O2 counts that element's sites, in the structure's order.", "The values with spin–orbit coupling rest on a further run, with no atom moved and the spins started along c. All the others leave it out. A small change in an actinide's spin doesn't show that the coupling matters little.", "A partly filled 5f shell has several states in r²SCAN, and a calculation can end in one that is up to 0.1 eV per atom above the lowest, with another gap and another ranking of the magnetic orders.", "The moments on neptunium are the spins alone, without the orbital moment, which opposes the spin and is usually as large or larger. The real moments on neptunium, and their order, may be quite different, or they may vanish.", "r²SCAN puts the filled 5f levels of neptunium too high and the empty ones too low, so the real gap may be much wider than r²SCAN's, as it was by 1.5 to 2 eV in our tests of three dioxides.", "With spin–orbit coupling a gap in r²SCAN is usually too narrow, so it needn't be nearer the real one than the gap without."], "caution": "Some of these results are doubtful; see the notes after them.", "values": {"magnetic_order": "antiferromagnetic", "kind_of_order_is_decided_in_this_method": true, "net_moment_μB_per_formula_unit": 0.0, "site_moments_μB": {"Np": [1.0, -1.0], "O2": [0.04, -0.04], "O3": [0.04, -0.04]}, "with_spin_orbit": {"sizes_of_spin_moments_μB": {"Np": 0.92}}, "without_it_on_the_same_k_points": {"sizes_of_spin_moments_μB": {"Np": 1.0}}, "list_of_orders": [{"order": "the ground state's order (spins opposed in all of the Np–Np pairs at 3.97 Å and all at 5.95 Å)", "energy_meV_per_magnetic_atom": -4.3}, {"order": "spins opposed in all of the Np–Np pairs at 3.97 Å and none at 5.95 Å", "energy_meV_per_magnetic_atom": -3.9}, {"order": "spins opposed in all of the Np–Np pairs at 3.97 Å and half at 5.95 Å", "energy_meV_per_magnetic_atom": -3.6}, {"order": "spins opposed in half of the Np–Np pairs at 3.97 Å and all at 5.95 Å", "energy_meV_per_magnetic_atom": -2.1}, {"order": "parallel spins", "energy_meV_per_magnetic_atom": 0}]}, "structure": {"cell": {"a": 7.09, "b": 9.562, "c": 7.944, "beta": 115.13}, "sites": [["Sr", "4e", 0, 0.3301, 0.25], ["Zn", "4e", 0, 0.6911, 0.25], ["Np", "4a", 0, 0, 0], ["O", "4e", 0, 0.0729, 0.25], ["O", "8f", 0.0983, 0.2012, 0.5967], ["O", "8f", 0.1997, 0.4484, 0.9099]], "relaxed_in": "r²SCAN", "starting_structure": "a calculated one from the Alexandria database"}, "ground_state": {"method": "r²SCAN", "program": "dft", "energy_above_hull_meV_per_atom": 53}, "notes_on_the_results": {"notes": ["By their coarse meshes of k-points, the list's energies can be several meV off.", "Spins are opposed in all of the Np–Np pairs at 3.97 Å. The spins form alternating (1 0 −1) layers, 3.1 Å apart. The pairs that O bridges at over 140° are Np–O–Np at 3.97 Å (141°), all opposed.", "This is the lowest state found from nine collinear starts. The list's distances and energies, per Np, are from rougher runs with fewer k-points, on the structure relaxed from parallel spins. With the full k-points, and relaxed only where that promised a gain, this state lies 4.1 meV per Np below parallel spins. Relaxing this order promised next to no gain, so its structure is the one to which the parallel start relaxed. The list leaves out further states, from −1.9 up.", "The ground state's band edges weren't searched for again with spin–orbit coupling, so its gap with that may be too wide."]}}